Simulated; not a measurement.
{"formula": "MgSeO4", "space_group": "I-4", "property": "effective masses", "method": {"name": "r²SCAN without spin–orbit coupling or phonons, as the bare bands' conductivity masses, averaged over each edge's carriers at 300 K", "program": "The DFT code and BoltzTraP2 26.3.1", "known_error": "We have no test on bands as narrow as its holes', whose masses depend strongly on the functional, and whose real carriers often hop as small polarons, while in our tests the electrons' masses of 12 semiconductors were 8% off HSE06's."}, "notes": ["A carrier's mass is the harmonic mean over directions.", "The distance to the next band is the least at one k-point, among the states within 0.1 eV of the edge.", "Values are capped at 50 mₑ. A heavier mass is only rough, and the interpolation's noise can make it far too light.", "Coordinates of k are in the reciprocal axes of the conventional cell.", "The remaining notes are on the crystal's structure and ground state.", "The gap in r²SCAN is typically 20 to 30% too narrow, by our tests."], "values": {"electron_mass_mₑ": 0.68, "electron_masses_by_direction_mₑ": {"in the ab plane": 0.69, "along c": 0.65}, "electron_density_of_states_mass_mₑ": 0.66, "effective_density_of_conduction_states_at_300_K_per_cm3": 1.4e+19, "conduction_bottom_at": "Γ", "distance_to_the_next_conduction_band_eV": 3.77, "hole_mass_mₑ": "over 50", "hole_masses_by_direction_mₑ": {"in the ab plane": 50, "along c": "over 50"}, "hole_density_of_states_mass_mₑ": "over 50", "valence_top_at": "zone-boundary point k = (0, 0, 1)", "distance_to_the_next_valence_band_eV": 0.0}, "structure": {"cell": {"a": 5.366, "c": 7.703}, "sites": [["Mg", "2a", 0, 0, 0], ["Se", "2c", 0, 0.5, 0.25], ["O", "8g", 0.1275, 0.2827, 0.1302]], "relaxed_in": "r²SCAN", "starting_structure": "a calculated one from the Alexandria database"}, "ground_state": {"method": "r²SCAN", "program": "dft", "energy_above_hull_meV_per_atom": 74, "magnetic_order": "none"}, "notes_on_the_results": {"notes": ["The valence band comes within 0.02 eV of its top at Γ too.", "Holes, whose edge lies at the zone-boundary point k = (0, 0, 1): 49.8 mₑ in the ab plane and 130 along c, with a harmonic mean of 63. Their band comes within 0.02 eV of that edge at Γ, where the gap counts as direct. Their density-of-states mass, with all bands and valleys, is 55 mₑ. Two bands meet at the edge, to within 5 meV.", "The remaining notes are on the crystal's structure and ground state.", "The crystal lies 74 meV per atom above another structure of this formula, one from the Materials Project in space group Cmcm."]}, "run_times": {"this_property": ["r²SCAN single point with band energies, 5 runs (6 atoms, 75 k-points): from 12 s (bands at 75 k-points) to 47 s (bands at 320 k-points) on 4 vCPUs (Intel Xeon), summing to 2.1 min.", "BoltzTraP2, band interpolation and Boltzmann transport (6 atoms, 4 bands, 243 irreducible k-points): 6 s on 4 vCPUs (Intel Xeon).", "Together these used 9.0 vCPU-minutes."]}}